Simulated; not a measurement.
{"formula": "Ca2HfTiO6", "space_group": "P2_1/c", "property": "electronic permittivity and Born charges", "method": {"name": "HSE06 perturbation theory, with the ions held, on the structure from r²SCAN", "program": "dft", "known_error": "In our tests of HSE06 on 19 crystals without moments, the electronic permittivity was typically 2% from the measured one, and at worst 35% too low."}, "notes": ["The indices and the reflectance, at normal incidence, hold well below the gap and above the vibrations, and the polarisability is by Clausius and Mossotti's relation. A single permittivity is a mean over directions, and the single index and the reflectance follow from the mean electronic permittivity. The principal indices are listed lowest first, and the birefringence is their spread.", "Tensors have x along a and y in the plane of a and b, and a Born tensor is that of the atom at its site's listed position, with a row for each direction of the field. An element's sites are numbered in the structure's order.", "The structure's stability wasn't tested in HSE06.", "The values leave out spin–orbit coupling.", "The remaining notes are on the crystal's structure and ground state.", "In a wide-gap oxide of Ti, V, Nb, Ta, Mo or W, the gap in r²SCAN is typically 0 to 15% below the measured edge of absorption, by our tests."], "structure": {"cell": {"a": 5.458, "b": 5.6, "c": 9.501, "beta": 124.85}, "sites": [["Ca", "4e", 0.2618, 0.0479, 0.7501], ["Hf", "2a", 0, 0, 0], ["Ti", "2d", 0.5, 0, 0.5], ["O", "4e", 0.1656, 0.0288, 0.2572], ["O", "4e", 0.2587, 0.6991, 0.0477], ["O", "4e", 0.3524, 0.2117, 0.0489]], "relaxed_in": "r²SCAN", "starting_structure": "a calculated one from the Alexandria database"}, "values": {"electronic_permittivity": 4.38, "refractive_index": 2.09, "principal_refractive_indices": [2.087, 2.09, 2.098], "birefringence": 0.011, "reflectance_below_the_gap": 0.125, "electronic_polarisability_Å3_per_formula_unit": 15.1, "electronic_permittivity_tensor": [[4.37, 0, 0], [0, 4.4, 0], [0, 0, 4.36]], "born_charges_e": [{"site": "Ca", "mean": 2.41, "tensor": [[2.45, -0.12, -0.03], [-0.16, 2.4, 0.03], [0.02, 0.05, 2.37]]}, {"site": "Hf", "mean": 5.89, "tensor": [[5.84, -0.49, 0.71], [0.37, 5.94, 0.07], [-0.54, 0.24, 5.88]]}, {"site": "Ti", "mean": 6.02, "tensor": [[5.97, -0.39, -0.56], [0.28, 6.07, -0.09], [0.42, -0.2, 6.0]]}, {"site": "O1", "mean": -2.79, "tensor": [[-1.99, 0, -0.13], [-0.13, -1.77, 0.04], [-0.1, 0.03, -4.61]]}, {"site": "O2", "mean": -2.79, "tensor": [[-3.26, 1.38, 0.05], [1.39, -3.25, 0.04], [0.08, 0.03, -1.85]]}, {"site": "O3", "mean": -2.78, "tensor": [[-3.1, -1.34, 0.04], [-1.4, -3.39, 0.14], [0.07, 0.16, -1.86]]}]}, "ground_state": {"method": "r²SCAN", "program": "dft", "energy_above_hull_meV_per_atom": 12, "magnetic_order": "none"}, "run_times": {"this_property": ["HSE06 single point (20 atoms, 12 k-points): 15 s on 16 vCPUs (Intel Xeon).", "HSE06 DFPT permittivity and Born charges with their ground state (20 atoms, 12 k-points, further k-points of its own for the field's response): 1.9 min on 16 vCPUs (Intel Xeon).", "Together these used 35 vCPU-minutes."]}}